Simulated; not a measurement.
{"reaction": "[TiF₃(OH)₂]⁻ + H₂O + H⁺ + e⁻ ⇌ [TiF₃(OH)(H₂O)₂]⁻", "what": "Reduction of Ti(IV) with 3 × fluoride, at a net charge of −1, to Ti(III), with a proton for each electron", "ligand": {"name": "fluoride", "as_a_neutral_molecule": "HF", "SMILES_without_its_movable_protons,_and_with_its_donors_numbered": "[F-:1]"}, "about": "An equilibrium in water at 25 °C and infinite dilution, of the sort that decides what wet etches, cleans and polishes dissolve and keep in solution. A complex here has one central atom, and is given in its lowest form found, with whatever number of bound waters that has. Ions and ligands are crossed to fill series, so many of these species would really precipitate, polymerise or react further, or form too slowly to be seen, and none of that is considered.", "series": ["Reduction of M(IV) with 3 × fluoride, at a net charge of −1, to M(III), with a proton for each electron", "Reduction of Ti(IV) with 3 × L, at a net charge of −1, to Ti(III), with a proton for each electron", "Reduction of Ti(IV) with n × fluoride, at a net charge of −1, to Ti(III), with a proton for each electron", "Reduction of Ti(IV) with 3 × fluoride, at a net charge of q, to Ti(III), with a proton for each electron"], "method": {"solvent": "There are two models of the water, both inside a continuum. The fuller one gives each solute 12 explicit outer waters, beyond any that are bound to its centre. The other has no outer waters. The continuum has no hydrogen bonds, and hydrates small or highly charged ions too weakly, so without outer waters a reaction that neutralises charge is often too favourable by many powers of ten.", "structures": "The learned potential OrbMol-v2, with a cheap continuum and corrections from DFT, searched the number of bound waters, the donors, the protons' places, the shape and the conformation. The lowest forms were then relaxed in B3LYP-D4 by PySCF, in C-PCM water with SMD's radii, with def2-SVP on H to F, def2-TZVP on heavier atoms (less the main groups' f functions), and diffuse functions on N, chalcogens and halogens. They were ranked by their free energy in ωB97M-V, the main method, less 8 kJ/mol for each bound water, which is our estimate of its gain from outer waters. The lowest was given outer waters, as were any close second and any likely form with one or two more bound waters, which may last only among outer ones. The lowest of those was then taken, by that method and the potential's vibrations, or by DFT's own where those were in doubt. It's used in every method. The model with no outer waters uses the form from which that cluster was begun, which needn't be its own lowest. Except under its clusters, a species is described below as it is with no outer waters.", "outer_waters": "The learned potential searched about 250 arrangements of the outer waters on that form, and B3LYP-D4 relaxed the whole of the likeliest cluster in which the solute keeps its protons and ligands. Its vibrations are from one-sided differences of DFT's forces, less the potential's estimate of their anharmonic error. A solute X has the chemical potential of X(H₂O)₁₂, less that of (H₂O)₁₂ at a twelfth of the liquid's concentration. One minimum so stands for the liquid's many arrangements. Bound waters may come off as it relaxes, which leaves more than 12 outer ones, and those further ones are subtracted at water's own chemical potential. The solute's conformation isn't searched again among the waters, so it may keep an inner hydrogen bond that they would really open. A free ligand, or an ion with only water's ligands, usually has the mean of two or three independent searches. Any CCSD(T) value with outer waters is ωB97M-V's, plus what CCSD(T) changes in the reaction without them, in which each proton is for this counted as H₃O⁺ less H₂O. There is none if a species has another form among the waters.", "free_energies": "All methods share the terms for nuclear motion: a rigid rotor with B3LYP-D4's unscaled harmonic vibrations, from differences of its forces, with Grimme's free-rotor entropy for modes under about 100 cm⁻¹. Small imaginary wavenumbers, which waters' nearly free turns often give, count as real. The terms include the spin's multiplicity and the symmetry number, which for a complex and its clusters is that of its donors on the nearest ideal polyhedron, halved if it's chiral and its ligand isn't. A linear complex has the whole molecule's, if that is larger. Other forms, conformers and orbital degeneracy aren't counted. Solutes are at 1 mol/L, and water is the pure liquid.", "stand_ins": "So it searched again, with a closed-shell element standing in for the centre, for the forms and outer waters of [TiF₃(OH)₂]⁻, and for the forms and outer waters of [TiF₃(OH)(H₂O)₂]⁻. DFT relaxed both results with the real element, and the second was taken if it was clearly lower or a new form.", "energies": "Final energies are single points by PySCF, in the def2-TZVPD basis with density fitting, in SMD's continuum of water at 25 °C, with SMD18's radii for Br and I and at least 2 Å for each metal. Elements past Kr have def2's scalar-relativistic core potentials, and there is no other relativity, no spin–orbit coupling and no counterpoise correction. The second continuum is C-PCM, with 1.2 times the van der Waals radii (1.32 Å for H, and at least 2.4 Å for metals) and no surface tensions. The values in a vacuum are on the same structures. There most ions with two or more negative charges don't bind their last electrons, which only the basis holds in. Open shells are unrestricted. Several fillings of the centre's open shell were tried where its levels lie close.", "water": "With outer waters, a water molecule's chemical potential is the step from (H₂O)₁₂ to (H₂O)₁₃, by the means of about 16 searches of each. Without them, it's that of one molecule in the continuum, at 55.34 mol/L.", "electrons": "The electron is at the standard hydrogen electrode, with H₂ gas at 1 bar calculated in the same method.", "properties": "Charges, spins and Wiberg's bond orders are of ωB97M-V's orbitals in SMD, in intrinsic atomic orbitals that are built on the free atoms' Hartree–Fock orbitals. The frontier levels are that calculation's too, where the lowest empty one is often a diffuse state, and the dipole is about the centre of mass.", "tests": "Of 464 species that were searched again with twice the starts, 13 came out over 14 kJ/mol lower with outer waters, which is 2.5 powers of ten in a constant, and 13 as much higher. The largest fall was 25 kJ/mol. Of 925 searches of outer waters on ions that had several, 1 ended over 25 kJ/mol above their middle one, or the lower of two. Such a stray is left out, but wouldn't be noticed in a complex with a ligand, which nearly always has only one. In 189 reactions with no outer waters, ωB97M-V/def2-QZVPPD was 2.9 kJ/mol from the main method on average (4.2% of their free energies' mean size). In 189 reactions with no outer waters, ωB97M-V by Psi4 was 0.9 kJ/mol from the main method on average (1.3% of their free energies' mean size).", "runs": "The runs below include those on rival forms, whose warnings needn't apply to the forms that are used."}, "results": [{"model": "with 12 outer waters", "equation": "[TiF₃(OH)₂]⁻ + H₂O + H⁺ + e⁻ ⇌ [TiF₃(OH)(H₂O)₂]⁻", "known_error": "Against 76 potentials that were measured, or follow from measured constants, ωB97M-V's values with 12 outer waters were 0.20 V off on average (34% of their mean size), with a mean error of +0.12. The other methods' average misses were: PBE0-D3(BJ) 0.19, r²SCAN-D4 0.31, CCSD(T) 0.08 (on 12). Between like-charged cases that differ only in the ion or the ligand, the 104 changes were off by 35% of their measured mean size, and 96% of the 83 of 0.2 V or more had the right sign. Within one oxidation state, the 46 changes were off by 14% of their measured mean size, and 100% of the 35 of 0.2 V or more had the right sign. The check of ωB97M-V, whose marks were 0.3 V, 50% and 85%, was passed. For the 6 with this case's charges, the mean error was +0.17, with a standard deviation of 0.39. Too few have this ion or this ligand to give an error for those.", "scatter": "Independent searches of one solute's outer waters scatter by about 6 kJ/mol, which here is a standard deviation of about 0.08 in the value.", "standard potential against the hydrogen electrode, in V": {"ωB97M-V": 0.18, "PBE0-D3(BJ)": -0.08, "r²SCAN-D4": -0.56}, "agreement": "The 3 methods differ in sign, and span 0.74, or 411% of ωB97M-V's value. They share the structures and the model of the water, whose errors aren't in that spread."}, {"model": "with no outer waters", "equation": "[TiF₃(OH)₂]⁻ + H₂O + H⁺ + e⁻ ⇌ [TiF₃(OH)(H₂O)₂]⁻", "known_error": "Against 76 potentials that were measured, or follow from measured constants, ωB97M-V's values with no outer waters were 0.47 V off on average (83% of their mean size), with a mean error of +0.43. The other methods' average misses were: PBE0-D3(BJ) 0.36, r²SCAN-D4 0.27, LC-ωPBE-D3(BJ) 0.44, CCSD(T) 0.29 (on 12). Between like-charged cases that differ only in the ion or the ligand, the 104 changes were off by 29% of their measured mean size, and 99% of the 83 of 0.2 V or more had the right sign. Within one oxidation state, the 46 changes were off by 18% of their measured mean size, and 100% of the 35 of 0.2 V or more had the right sign. The check of ωB97M-V, whose marks were 0.3 V, 50% and 85%, was missed. For the 6 with this case's charges, the mean error was +0.29, with a standard deviation of 0.45. Too few have this ion or this ligand to give an error for those.", "standard potential against the hydrogen electrode, in V": {"ωB97M-V": -0.38, "PBE0-D3(BJ)": -0.61, "r²SCAN-D4": -1.07, "LC-ωPBE-D3(BJ)": -0.35}, "agreement": "The 4 methods agree in sign, and span 0.72, or 189% of ωB97M-V's value. They share the structures and the model of the water, whose errors aren't in that spread.", "in_another_continuum": {"ωB97M-V in C-PCM": -0.44}}], "change_per_unit_of_pH_V": -0.059, "free_energy's_parts_kJ_per_mol, with H₂ as the reductant": {"ωB97M-V energy in a vacuum": 54.9, "ωB97M-V SMD solvation": -67.9, "B3LYP-D4 nuclear motion, with spin and symmetry": 49.2, "total with no outer waters": 36.2, "ωB97M-V change to the model with outer waters": -53.8, "total with 12 outer waters": -17.6}, "species": [{"species": "[TiF₃(OH)₂]⁻", "spin": "singlet", "coordination_number": 5, "shape": "trigonal bipyramidal", "opposite_each_other": ["F and F"], "bonds_to_the_centre": [{"donor": "F", "B3LYP-D4_lengths_Å": [1.842, 1.864, 1.873], "ωB97M-V_bond_orders": [0.69, 0.67, 0.64]}, {"donor": "OH", "B3LYP-D4_lengths_Å": [1.853, 1.854], "ωB97M-V_bond_orders": [0.88, 0.88]}], "ωB97M-V_charges_e": {"Ti": 1.62, "F, on average": -0.58, "OH, on average": -0.44}, "most_positive_proton": {"on": "O", "ωB97M-V_charge_e": 0.403, "B3LYP-D4_bond_length_Å": 0.97}, "ωB97M-V_levels_eV": {"highest filled": -11.092, "lowest empty": 0.707}, "ωB97M-V_dipole_D": 4.01, "ωB97M-V_SMD_solvation_energy_kJ_per_mol": -252.1, "B3LYP-D4_zero_point_energy_kJ_per_mol": 82.1, "symmetry_number": 2, "searched": {"relaxations by the learned potential": 704, "constitutions ranked by DFT": 30, "forms that DFT began to relax": 20}, "other_forms": [{"form": "[TiF₃(OH)₂(H₂O)]⁻", "spin": "singlet", "shape": "octahedral", "donors": {"F": 3, "OH": 2, "H₂O": 1}, "free_energy_above_it_with_no_outer_waters_kJ_per_mol": {"ωB97M-V": 7.7, "PBE0-D3(BJ)": 13.4, "r²SCAN-D4": 6.8, "LC-ωPBE-D3(BJ)": 13.4}}, {"form": "[TiOF₃(H₂O)]⁻", "spin": "singlet", "shape": "square pyramidal", "donors": {"F": 3, "O": 1, "H₂O": 1}, "free_energy_above_it_with_no_outer_waters_kJ_per_mol": {"ωB97M-V": 1.1, "PBE0-D3(BJ)": 3.5, "r²SCAN-D4": 6.7, "LC-ωPBE-D3(BJ)": -2.2}}], "B3LYP-D4_harmonic_wavenumbers_cm⁻¹": "92 126 214 229 243 247 254 289 301 470 533 588 605 642 657 667 3785 3789", "B3LYP-D4_atoms_Å": "Ti 0.000 0.000 0.000; F 0.285 -1.732 0.630; F 1.503 0.571 0.899; F -0.255 1.748 -0.622; O -1.663 0.021 0.816; O 0.100 -0.622 -1.744; H -2.209 0.812 0.678; H -0.063 0.028 -2.446", "forms_compared_with_outer_waters": {"about": "Each is from its own search, and as DFT left it. Their free energies are by ωB97M-V and the learned potential's vibrations, and are unsure by about 10 kJ/mol. ", "forms": [{"form": "[TiF₃(OH)₂]⁻", "spin": "singlet", "shape": "trigonal bipyramidal", "donors": {"F": 3, "OH": 2}, "free_energy_kJ_per_mol": 0}, {"form": "[TiF₃(OH)₂(H₂O)]⁻", "spin": "singlet", "shape": "octahedral", "donors": {"F": 3, "OH": 2, "H₂O": 1}, "free_energy_kJ_per_mol": 0}]}, "its_clusters_with_outer_waters": [{"hydrogen_bonds_given_to_the_outer_waters": 2, "hydrogen_bonds_taken_from_them": 6, "ωB97M-V_charge_on_them_e": -0.13, "B3LYP-D4_bonds_to_the_centre_Å": {"F": [1.845, 1.884, 1.895], "OH": [1.833, 1.837]}, "ωB97M-V_chemical_potential_less_that_with_no_outer_waters_kJ_per_mol": 6.3}], "the_first_cluster's_B3LYP-D4_atoms_Å": "Ti 0.000 0.000 0.000; F 0.146 -1.746 0.691; F 1.314 0.500 1.194; F -0.020 1.796 -0.605; O -1.787 0.079 0.402; O 0.365 -0.604 -1.696; H -2.333 0.852 0.072; H 0.072 -0.058 -2.486; O 0.447 -0.750 -5.889; H 0.505 -1.656 -5.496; H -0.194 -0.828 -6.612; O 0.694 -3.158 -4.597; H 0.029 -3.208 -3.861; H 0.676 -4.020 -5.040; O -3.247 -1.771 -1.243; H -2.767 -1.123 -0.685; H -2.537 -2.165 -1.796; O 0.788 3.030 -2.879; H 0.513 2.685 -2.002; H 0.293 3.856 -2.992; O -0.964 -2.893 -2.467; H -0.864 -3.517 -1.709; H -0.467 -2.092 -2.171; O -3.312 1.997 -0.647; H -2.933 2.884 -0.553; H -3.225 1.779 -1.611; O -0.453 0.764 -3.811; H 0.039 1.612 -3.718; H -0.120 0.293 -4.616; O -3.084 1.230 -3.249; H -3.396 1.893 -3.883; H -2.142 1.056 -3.502; O 2.571 -1.928 -2.822; H 2.081 -2.441 -3.495; H 1.860 -1.444 -2.350; O -3.395 -3.671 0.687; H -3.475 -3.026 -0.065; H -4.186 -4.229 0.650; O -2.900 -1.483 2.453; H -3.129 -2.298 1.961; H -2.511 -0.900 1.765; O -0.745 -4.235 -0.033; H -0.370 -3.395 0.306; H -1.685 -4.198 0.251"}, {"species": "[TiF₃(OH)(H₂O)₂]⁻", "spin": "doublet", "spins_tried": ["doublet"], "ωB97M-V_⟨S²⟩": 0.751, "coordination_number": 6, "shape": "octahedral", "opposite_each_other": ["F and F", "F and H₂O", "H₂O and OH"], "bonds_to_the_centre": [{"donor": "F", "B3LYP-D4_lengths_Å": [1.906, 1.907, 1.953], "ωB97M-V_bond_orders": [0.58, 0.57, 0.52]}, {"donor": "OH", "B3LYP-D4_lengths_Å": [1.972], "ωB97M-V_bond_orders": [0.65]}, {"donor": "H₂O", "B3LYP-D4_lengths_Å": [2.298, 2.344], "ωB97M-V_bond_orders": [0.21, 0.19]}], "ωB97M-V_charges_e": {"Ti": 1.4, "F, on average": -0.67, "OH": -0.62, "H₂O, on average": 0.11}, "ωB97M-V_spin_on_the_centre": 0.96, "most_positive_proton": {"on": "O", "ωB97M-V_charge_e": 0.427, "B3LYP-D4_bond_length_Å": 0.971}, "ωB97M-V_levels_eV": {"highest filled": -7.01, "lowest empty": 0.711}, "ωB97M-V_dipole_D": 7.17, "ωB97M-V_SMD_solvation_energy_kJ_per_mol": -350.8, "B3LYP-D4_zero_point_energy_kJ_per_mol": 173.2, "symmetry_number": 1, "searched": {"relaxations by the learned potential": 352, "constitutions ranked by DFT": 13, "forms that DFT began to relax": 18}, "other_forms": [{"form": "[TiF₃(OH)(H₂O)]⁻", "spin": "doublet", "shape": "trigonal bipyramidal", "donors": {"F": 3, "H₂O": 1, "OH": 1}, "free_energy_above_it_with_no_outer_waters_kJ_per_mol": {"ωB97M-V": 7.5, "PBE0-D3(BJ)": 0.4, "r²SCAN-D4": 6.4, "LC-ωPBE-D3(BJ)": 1.7}}], "B3LYP-D4_harmonic_wavenumbers_cm⁻¹": "30i 98 100 116 124 156 166 175 194 202 210 228 282 308 388 400 462 474 490 508 525 537 636 1578 1580 3761 3763 3785 3835 3839", "B3LYP-D4_atoms_Å": "Ti 0.000 0.000 0.000; F 1.551 -0.355 1.132; F -0.181 1.847 0.439; F -0.544 -1.814 -0.216; O 1.064 0.192 -1.649; O -1.887 0.412 -1.244; O -1.396 -0.206 1.871; H -1.974 -0.142 -2.037; H 2.017 0.078 -1.522; H -1.417 -1.104 2.240; H -1.942 1.325 -1.569; H -1.149 0.365 2.616", "its_clusters_with_outer_waters": [{"hydrogen_bonds_given_to_the_outer_waters": 5, "hydrogen_bonds_taken_from_them": 6, "ωB97M-V_charge_on_them_e": -0.15, "B3LYP-D4_bonds_to_the_centre_Å": {"F": [1.915, 1.916, 2.003], "OH": [1.995], "H₂O": [2.229, 2.279]}, "ωB97M-V_chemical_potential_less_that_with_no_outer_waters_kJ_per_mol": -38.5}], "the_first_cluster's_B3LYP-D4_atoms_Å": "Ti 0.000 0.000 0.000; F 1.717 -0.358 0.967; F -0.148 1.766 0.727; F -0.139 -1.836 -0.528; O 0.869 0.583 -1.698; O -2.007 0.350 -0.903; O -1.142 -0.640 1.865; H -2.220 -0.178 -1.713; H 1.818 0.805 -1.693; H -1.934 -1.208 1.686; H -2.224 1.286 -1.130; H -0.552 -1.142 2.470; O -2.532 2.988 -1.479; H -2.386 3.421 -0.599; H -3.404 3.272 -1.790; O -0.133 2.738 -2.860; H -0.997 2.926 -2.431; H 0.210 1.910 -2.401; O -3.349 -2.138 1.257; H -4.083 -1.524 1.101; H -3.117 -2.495 0.362; O 0.057 -0.679 -3.930; H 0.403 -0.248 -3.097; H -0.054 0.075 -4.551; O -2.393 -3.123 -1.118; H -1.505 -2.768 -0.880; H -2.633 -2.562 -1.885; O 1.064 -1.760 3.134; H 1.464 -1.241 2.395; H 1.341 -1.305 3.943; O -1.738 3.867 0.956; H -1.130 3.089 0.974; H -2.365 3.715 1.680; O -2.458 -1.164 -3.125; H -1.543 -1.028 -3.505; H -3.078 -0.817 -3.783; O -0.329 1.718 -5.378; H -0.322 2.169 -4.495; H -1.242 1.797 -5.693; O 2.078 4.191 -2.252; H 2.331 4.725 -3.020; H 1.217 3.765 -2.502; O 3.501 1.887 -1.835; H 3.072 2.756 -2.039; H 4.194 1.770 -2.501; O 3.826 1.310 0.872; H 3.066 0.692 0.955; H 3.801 1.568 -0.075"}], "run_times": ["a search by a learned potential (OrbMol-v2, with a cheap continuum), with single points by B3LYP-D4 in C-PCM water in PySCF, 2 runs (3 to 14 atoms): 18 to 104 s each on 8 vCPUs (AMD EPYC, Intel Xeon).", "relaxation of the likeliest forms by B3LYP-D4 in C-PCM water, in PySCF, 5 runs (11 to 12 atoms): 111 to 607 s each on 8 vCPUs (AMD EPYC).", "a search by a learned potential (OrbMol-v2, with a cheap continuum), with single points and forces by B3LYP-D4 in C-PCM water in PySCF, 2 runs (12 to 14 atoms): 225 to 228 s each on 8 vCPUs (AMD EPYC).", "a search by a learned potential (OrbMol-v2, with a cheap continuum and a closed-shell stand-in for the centre), with single points by B3LYP-D4 in C-PCM water in PySCF (11 atoms): 98 s on 8 vCPUs (AMD EPYC).", "a search by a learned potential (OrbMol-v2, with a cheap continuum and a closed-shell stand-in for the centre), with single points and forces by B3LYP-D4 in C-PCM water in PySCF, 2 runs (12 to 14 atoms): 195 to 261 s each on 8 vCPUs (AMD EPYC, Intel Xeon).", "relaxation of the likeliest forms by B3LYP-D4 in C-PCM water, in PySCF (3 atoms): 17 s on 4 vCPUs (AMD EPYC).", "vibrations by B3LYP-D4 in C-PCM water, in PySCF, 6 runs (2 to 11 atoms): 5 to 310 s each on 4 vCPUs (AMD EPYC).", "def2-TZVPD single points in PySCF, in four functionals in SMD water, and in ωB97M-V also in C-PCM and a vacuum, 16 runs (2 to 12 atoms): 5 to 373 s each on 4 vCPUs (AMD EPYC, Intel Xeon).", "a search for forms with more bound waters by a learned potential (OrbMol-v2, with a cheap continuum), with single points by B3LYP-D4 in C-PCM water in PySCF (14 atoms): 32 s on 8 vCPUs (AMD EPYC).", "a search of outer waters by a learned potential (OrbMol-v2, with a cheap continuum), 3 runs (44 to 48 atoms): 495 to 787 s each on 32 vCPUs (AMD EPYC, Intel Xeon).", "relaxation with outer waters by B3LYP-D4 in C-PCM water, in PySCF, 6 runs (44 to 48 atoms): 512 to 1,692 s each on 16 vCPUs (AMD EPYC, Intel Xeon).", "a search of outer waters by a learned potential (OrbMol-v2, with a cheap continuum), with a closed-shell stand-in for the centre, 3 runs (44 to 48 atoms): 1,032 to 1,286 s each on 32 vCPUs (AMD EPYC).", "def2-TZVPD single points in PySCF, in three functionals in SMD water, 3 runs (44 to 48 atoms): 596 to 1,308 s each on 16 vCPUs (AMD EPYC, Intel Xeon).", "vibrations with outer waters by B3LYP-D4 in C-PCM water, in PySCF, 3 runs (44 to 48 atoms): 1,816 to 2,187 s each on 32 vCPUs (AMD EPYC).", "vibrations by B3LYP-D4 in C-PCM water, in PySCF (12 atoms): 124 s on 16 vCPUs (AMD EPYC).", "relaxation by B3LYP-D4 in C-PCM water, in PySCF (2 atoms): 17 s on 4 vCPUs (AMD EPYC)."]}